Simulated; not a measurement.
{"formula": "Sr2YCu4O8", "space_group": "Cmmm", "property": "orbital make-up of the electronic states", "method": {"name": "r²SCAN, with Löwdin's projections of the states", "program": "our DFT code", "known_error": "In our tests on 61 crystals, our DFT code and VASP agreed within 0.05 eV on a centre and 1 point on a share nine times in ten, but another choice of orbitals often changes a share by 10 to 60% of itself, and typically moves a centre by 0.1 eV, or by 0.3 for an early metal's d and 0.7 for a metal's p."}, "notes": ["Our DFT code projects the states on free atoms' orbitals, made orthogonal by Löwdin's method, and our own script averages over energy, so counts and shares are approximate.", "A shell's centre is the mean energy of the middle 80% of its filled states, over all its element's atoms, and its marks are the means around their 10% and 90% points. Its count includes its share of the bonds, so a formally empty shell has one too.", "What a shell has below the lowest energy that is counted, as in the 2s bands of N, O and F, is left out, so its count can be short.", "Energies are from the Fermi level, and states are counted down to −12 eV. A shell may have gaps between its marks, so its centre is a mean and needn't be a level. Weight in a distant band can pull a mark far out, and the centre too.", "Densities of states are of both spins, and are converged to about 5%, except beside narrow peaks and in dips. Those at the Fermi level are averaged over about 0.1 eV, so beside a steep edge they take in its tail.", "The rest of the states lies in shells that aren't named, such as most elements' outer s, or in no orbital, as between the atoms. Most metals' empty p shells aren't projected on, so their neighbours' counts and shares take in part of that weight.", "The empty d shell of Sr is projected on for the shares, and not for the counts.", "The d shells of Sr and Y are wide enough to take in part of the neighbours' states, so their weight in the filled states and at the Fermi level can be too high.", "The remaining notes are on the crystal's structure and ground state.", "Without a U, r²SCAN can turn an insulating oxide or halide with moments into a metal.", "r²SCAN can give a metal moments that are too large, or that the real one lacks, and can choose the wrong order."], "values": {"filled_shells": {"Y 4d": {"electrons_per_atom": 1.2, "centre_eV": -4.0, "lower_mark_eV": -6.1, "upper_mark_eV": -1.8}, "Cu 3d": {"electrons_per_atom": 9.2, "centre_eV": -2.97, "lower_mark_eV": -5.4, "upper_mark_eV": -1.2}, "O 2p": {"electrons_per_atom": 5.1, "centre_eV": -3.48, "lower_mark_eV": -6.0, "upper_mark_eV": -1.2}}, "states_at_the_fermi_level_per_eV_per_atom": 0.17, "mean_states_per_eV_per_atom_in_ranges_from_the_fermi_level": {"−1.5 to 0 eV": 0.61, "−0.3 to 0 eV": 0.2, "0 to 0.3 eV": 0.13, "0 to 1.5 eV": 0.18}, "shares_at_the_fermi_level_percent": {"Cu 3d": 46, "O 2p": 45, "Sr 4d": 1, "the rest": 8}, "states_at_the_fermi_level_per_eV_per_atom_of_its_element": {"Sr 4d": 0.011, "Y 4d": 0.008, "Cu 3d": 0.29, "O 2p": 0.14}}, "structure": {"cell": {"a": 3.838, "b": 26.408, "c": 3.743}, "sites": [["Sr", "4i", 0, 0.1351, 0], ["Y", "2a", 0, 0, 0], ["Cu", "4j", 0, 0.2871, 0.5], ["Cu", "4j", 0, 0.4368, 0.5], ["O", "4i", 0, 0.4459, 0], ["O", "4j", 0, 0.0553, 0.5], ["O", "4j", 0, 0.2158, 0.5], ["O", "4j", 0, 0.3558, 0.5]], "relaxed_in": "r²SCAN", "starting_structure": "a calculated one, made by putting other elements into a structure from the Materials Project or the Crystallography Open Database and relaxing it with the learned potential PET-OMat"}, "ground_state": {"method": "r²SCAN", "program": "our DFT code", "energy_above_hull_meV_per_atom": 19, "magnetic_order": "antiferromagnetic"}, "notes_on_the_results": {"notes": ["Within 1.5 eV of the Fermi level the density of states, per eV and atom and averaged over about 0.1 eV, is highest (1.46) at the lower end of that range. Within 1.5 eV of the Fermi level it is lowest (0.10) at +0.50 eV."]}, "run_times": {"this_property": ["Our DFT code, r²SCAN single point with density of states, 2 runs (30 atoms, 147 k-points, 845-point k-mesh for the density of states, spin-polarised): 3.0 to 3.5 min each on 16 vCPUs (AMD EPYC).", "Of these, the runs added for the analysis of the shells (methods run: r²SCAN) used 57 vCPU-minutes.", "Of these, the runs added for the analysis of the Fermi level (methods run: r²SCAN) used 48 vCPU-minutes.", "A calculation may also rest on runs that weren't added for it."]}}